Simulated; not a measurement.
{"formula": "NH4MgPO4·6H2O", "space_group": "Pmn2_1", "property": "effective masses", "method": {"name": "r²SCAN+rVV10 without spin–orbit coupling or phonons, as the bare bands' conductivity masses, averaged over each edge's carriers at 300 K", "program": "The DFT code and BoltzTraP2 26.3.1"}, "notes": ["A carrier's mass is the harmonic mean over directions.", "The distance to the next band is the least at one k-point, among the states within 0.1 eV of the edge.", "Values are capped at 50 mₑ. A heavier mass is only rough, and the interpolation's noise can make it far too light.", "Coordinates of k are in the reciprocal axes of the conventional cell.", "The remaining notes are on the crystal's structure and ground state.", "In a crystal of molecules, the gap in r²SCAN+rVV10 was typically 35 to 45% narrower than by G₀W₀ in our tests."], "caution": "Some of these results are doubtful; see the notes after them.", "structure": {"cell": {"a": 6.902, "b": 6.049, "c": 11.128}, "sites": [["N", "2a", 0, 0.1217, 0.0003], ["H", "2a", 0, 0.1449, 0.0915], ["H", "2a", 0, 0.2709, 0.9529], ["H", "2a", 0, 0.678, 0.3959], ["H", "2a", 0, 0.7769, 0.5278], ["H", "4b", 0.1205, 0.0275, 0.9803], ["H", "4b", 0.1169, 0.5084, 0.2412], ["H", "4b", 0.1808, 0.877, 0.7166], ["H", "4b", 0.1798, 0.6673, 0.9331], ["H", "4b", 0.202, 0.2953, 0.5544], ["H", "4b", 0.2512, 0.1245, 0.7298], ["Mg", "2a", 0, 0.1289, 0.3613], ["P", "2a", 0, 0.499, 0.733], ["O", "2a", 0, 0.4469, 0.2819], ["O", "2a", 0, 0.5198, 0.8714], ["O", "2a", 0, 0.7314, 0.6752], ["O", "2a", 0, 0.8163, 0.4412], ["O", "4b", 0.1839, 0.3755, 0.6918], ["O", "4b", 0.2062, 0.0304, 0.2411], ["O", "4b", 0.2224, 0.235, 0.4718]], "relaxed_in": "r²SCAN+rVV10", "starting_structure": "a measured one from the Crystallography Open Database"}, "values": {"electron_mass_mₑ": 0.52, "electron_masses_by_direction_mₑ": {"along c": 0.51, "along a": 0.51, "along b": 0.52}, "electron_density_of_states_mass_mₑ": 0.51, "effective_density_of_conduction_states_at_300_K_per_cm3": 9.2e+18, "conduction_bottom_at": "Γ", "distance_to_the_next_conduction_band_eV": 1.14, "hole_mass_mₑ": 16, "hole_masses_by_direction_mₑ": {"along b": 7.0, "along a": 47, "along c": "over 50"}, "hole_density_of_states_mass_mₑ": 16, "effective_density_of_valence_states_at_300_K_per_cm3": 1.6e+21, "valence_top_at": "near k = (0.27, 0.5, 0.04)", "distance_to_the_next_valence_band_eV": 0.0}, "ground_state": {"method": "r²SCAN+rVV10", "program": "dft", "energy_above_hull_meV_per_atom": 0, "magnetic_order": "none"}, "notes_on_the_results": {"notes": ["Holes, whose edge lies at a point near k = (0.27, 0.5, 0.04): 7.02 mₑ along b, 46.8 along a and 52 along c, with a harmonic mean of 16.4. Their density-of-states mass, with all bands and valleys, is 15.7 mₑ. At the edge's own wavevector, the next band lies 0.03 eV lower. Among the states within 0.1 eV of the edge, that vertical distance falls to zero."], "on_the_method": {"known_error": "We have no test on crystals of molecules or on bands as narrow as its holes', whose masses depend strongly on the functional, and whose real carriers often hop as small polarons."}}, "run_times": {"this_property": ["r²SCAN+rVV10 single point with band energies, 6 runs (58 atoms, 24 k-points): from 16 s (bands at 1 k-point) to 74 s (bands at 320 k-points) on 16 vCPUs (AMD EPYC), summing to 4.1 min.", "BoltzTraP2, band interpolation and Boltzmann transport (58 atoms, 7 bands, 280 irreducible k-points): 3 s on 4 vCPUs (AMD EPYC).", "Together these used 66 vCPU-minutes."]}}